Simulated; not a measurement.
{"formula": "Y5Sn4", "space_group": "P6_3/mcm", "property": "Mössbauer parameters", "of": {"nucleus": "119Sn"}, "method": {"name": "r²SCAN", "program": "dft", "known_error": "In our tests its isomer shifts missed 27 measured ones by 0.12 mm/s on average, and its splittings were typically a quarter off, and too large for tin(II)."}, "notes": ["The parameters are for atoms at rest. Velocities are for the γ ray of 23.87 keV. The splitting has the sign of eQVzz, for the excited level's tabulated quadrupole moment Q of −132 mb (Stone, IAEA, INDC(NDS)-0833, 2021). A site's number counts its element's sites in the structure's order.", "The isomer shift is against CaSnO₃ or SnO₂, from the density at the nucleus by a straight line that is fitted to the measured shifts of 27 sites. How well it ranks similar crystals hasn't been tested.", "Spin–orbit coupling is left out, which can move the gradients at and beside Sn. In our tests it moved some heavy elements' by next to nothing, and Bi's in Bi₂Se₃ by over half."], "caution": "The crystal's structure or ground state is in some doubt; see the notes after the results.", "values": {"sites": {"Sn1": {"isomer_shift_mm_per_s": 2.09, "quadrupole_splitting_mm_per_s": -1.76, "Vzz_1e21_V_per_m2": 21.3, "asymmetry": 0, "Vzz_axis": "along c (towards a neighbouring Sn)"}, "Sn2": {"isomer_shift_mm_per_s": 1.83, "quadrupole_splitting_mm_per_s": -0.54, "Vzz_1e21_V_per_m2": 6.36, "asymmetry": 0.31, "Vzz_axis": "along c"}}, "mean_isomer_shift_mm_per_s": 1.9}, "structure": {"cell": {"a": 9.331, "c": 6.596}, "sites": [["Y", "4d", "1/3", "2/3", 0], ["Y", "6g", 0.2679, 0, 0.25], ["Sn", "2b", 0, 0, 0], ["Sn", "6g", 0.6103, 0, 0.25]], "relaxed_in": "r²SCAN", "starting_structure": "a calculated one from the Open Quantum Materials Database"}, "ground_state": {"method": "r²SCAN", "program": "dft", "energy_above_hull_meV_per_atom": 70, "magnetic_order": "none"}, "notes_on_the_results": {"notes": ["By Löwdin's projections, Sn1's valence shell holds 1.35 s and 2.95 p electrons, of which the p orbital along the axis of Vzz holds 0.83 electrons, and the two across it 1.06 each on average; Sn2's valence shell holds 1.39 s and 3.22 p electrons, of which the p orbital along the axis of Vzz holds 1.03 electrons, and the two across it 1.10 each on average. These counts move charge from anions to cations, so they compare only between sites with like neighbours, and to about 0.03 electron. In our tests such counts followed large changes of a gradient, but not always those of about 10%. In a few test crystals an s electron was worth about +3.6 mm/s of shift, and a p electron −0.4.", "The remaining notes are on the crystal's structure and ground state.", "The crystal lies 70 meV per atom above another structure of this formula, one from the Materials Project in space group Pnma."]}, "run_times": {"this_property": ["r²SCAN single point with electric field gradients, 2 runs (18 atoms): 12 s (216 k-points) and 21 s (490 k-points) on 16 vCPUs (Intel Xeon).", "r²SCAN single point (18 atoms, 216 k-points): 29 s on 16 vCPUs (Intel Xeon).", "Together these used 17 vCPU-minutes."]}}